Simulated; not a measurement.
{"formula": "SnO2", "space_group": "P4_2/mnm", "property": "the optical frequencies, with the atoms that move in each", "method": {"name": "lattice dynamics at Γ, starting from the crystal as relaxed in r²SCAN+rVV10", "program": "our DFT code", "run_in": "r²SCAN+rVV10", "as_run": ["Our DFT code calculated the vibrations at Γ from displacements in r²SCAN+rVV10, for the relaxed crystal."], "in_general": "The harmonic frequencies at the zone centre of the primitive cell are calculated in the ground state's own method and magnetic order, for a metal or an insulator. They leave out the longitudinal shift, anharmonicity and the rest of the zone, so they can't show that a crystal is stable. Against 15 or more crystals' measurements, r²SCAN's and HSE06's highest frequency was typically 2 or 3% off, more if soft. Our DFT code gives the force constants, or VASP the forces on displaced atoms, from which our own scripts take them. The scripts impose the crystal's symmetry and the acoustic sum rule, and find the modes."}, "notes": ["Our DFT code calculated the vibrations at Γ from displacements in r²SCAN+rVV10, for the relaxed crystal."], "structure": {"cell": {"a": 4.745, "c": 3.199}, "sites": [["Sn", "2a", 0, 0, 0], ["O", "4f", 0.3058, 0.3058, 0]], "relaxed_in": "r²SCAN+rVV10", "starting_structure": "a measured one from the Crystallography Open Database"}, "values": {"lowest_optical_vibration_at_Γ_in_cm⁻¹": 111, "highest_vibration_at_Γ_without_the_longitudinal_shift_in_cm⁻¹": 772}, "notes_on_the_results": {"notes": ["Optical vibrations at Γ in cm⁻¹, each with the element that has the largest share of its kinetic energy: 111 (100% O), 151 (92% Sn), 239 (×2, 75% O), 287 (×2, 89% Sn), 371 (100% O), 465 (79% O), 471 (×2, 100% O), 568 (92% O), 608 (×2, 93% O), 634 (100% O), 772 (100% O). In a polar crystal these are the transverse frequencies.", "Each element's frequency in cm⁻¹, if one of its atoms moved in every primitive cell, all in step, with the other atoms held, as a root mean square over sites and directions: Sn 232 and O 487. That leaves out the forces between an atom and its own copies, the nearest 3.2 Å away, so an atom that moved alone could be far faster. The root mean square of all the frequencies at Γ, with the three acoustic ones as zero, is 420 cm⁻¹."]}, "run_times": {"this_calculation": ["Our DFT code, r²SCAN+rVV10 finite-difference Γ-point phonons with their ground state (6 atoms, 192 k-points): 21 s on 16 vCPUs (Intel Xeon)."]}}